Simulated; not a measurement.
{"formula": "Ba2CuGe3", "space_group": "Fmmm", "property": "electric field gradients and quadrupole couplings", "method": {"name": "r²SCAN", "program": "dft", "known_error": "In our tests on 74 crystals, 83 quadrupole couplings of various elements lay typically 10% from the measured ones, and within 25% four times in five, though small ones can be far off."}, "notes": ["The gradients are for atoms at rest. Vzz is the tensor's principal value of largest size. A coupling is the size of eQVzz/h, for the isotope's tabulated quadrupole moment Q (Stone, IAEA, INDC(NDS)-0833, 2021). A site's number counts its element's sites in the structure's order."], "caution": "Some of these results are doubtful; see the notes after them.", "values": {"sites": {"Ba1": {"Vzz_1e21_V_per_m2": 5.52, "asymmetry": 0.94, "isotope": "137Ba", "quadrupole_coupling_size_MHz": 31.5, "highest_NQR_line_MHz": 17.9}, "Ba2": {"Vzz_1e21_V_per_m2": 4.08, "asymmetry": 0.92, "isotope": "137Ba", "quadrupole_coupling_size_MHz": 23.3, "highest_NQR_line_MHz": 13.2}, "Cu": {"Vzz_1e21_V_per_m2": 5.87, "asymmetry": 0.02, "Vzz_axis": "along b", "isotope": "63Cu", "quadrupole_coupling_size_MHz": 31.2, "highest_NQR_line_MHz": 15.6}, "Ge1": {"Vzz_1e21_V_per_m2": 7.48, "asymmetry": 0.46, "isotope": "73Ge", "quadrupole_coupling_size_MHz": 35.4, "highest_NQR_line_MHz": 5.8}, "Ge2": {"Vzz_1e21_V_per_m2": 7.39, "asymmetry": 0.31, "isotope": "73Ge", "quadrupole_coupling_size_MHz": 35.0, "highest_NQR_line_MHz": 5.79}}}, "structure": {"cell": {"a": 8.597, "b": 10.012, "c": 14.886}, "sites": [["Ba", "8f", 0.25, 0.25, 0.25], ["Ba", "8h", 0, 0.2419, 0], ["Cu", "8i", 0, 0, 0.3333], ["Ge", "8i", 0, 0, 0.1691], ["Ge", "16n", 0.2431, 0, 0.4154]], "relaxed_in": "r²SCAN", "starting_structure": "a calculated one, made by putting other elements into a structure from the Materials Project or the Crystallography Open Database and relaxing it with the learned potential PET-OMat"}, "ground_state": {"method": "r²SCAN", "program": "dft", "energy_above_hull_meV_per_atom": 0, "magnetic_order": "none"}, "notes_on_the_results": {"notes": ["By Löwdin's projections, Cu's d orbitals hold 9.74 electrons, and dxy + dx²−y² − (dxz + dyz)/2 − dz² is −0.04, with z along the axis of Vzz. These counts move charge from anions to cations, so they compare only between sites with like neighbours, and to about 0.03 electron. A positive imbalance makes Vzz more positive, but uneven p orbitals, which aren't counted, often outweigh it.", "At Ba1, Ba2, Ge1 and Ge2, a coarser mesh of k-points may change the gradient by up to a quarter, or by 0.04 × 10²¹ V/m² where it is small.", "Where the asymmetry is near 1, Vzz's sign and axis say little."]}, "run_times": {"this_property": ["r²SCAN single point with electric field gradients, 2 runs (12 atoms): 13 s (288 k-points) and 28 s (720 k-points) on 16 vCPUs (AMD EPYC).", "r²SCAN single point (12 atoms, 288 k-points): 20 s on 16 vCPUs (AMD EPYC).", "Together these used 16 vCPU-minutes."]}}